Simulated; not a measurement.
{"formula": "YPdSn", "space_group": "P-62m", "property": "electron–phonon coupling and superconductivity", "method": {"name": "Harmonic phonons and their coupling to the electrons by linear response in r²SCAN, without spin–orbit coupling, and then the isotropic Eliashberg equations, with an assumed μ* of 0.13, the conventional value (arXiv:cond-mat/9604124), which we take at the phonons' root mean square energy", "program": "dft", "known_error": "In our tests on 39 superconductors it gave 0.3 to 5.5 times the measured transition temperature, and typically 1.3 times, on 20 its λ was typically 1.5 times the value inferred from experiment, and a few metals that hardly superconduct, or don't, got transitions of up to 12 K."}, "notes": ["The mesh of phonons stands for a supercell 12 Å wide. The electrons' smearing of 0.4 eV, with which the phonons were calculated, can hide a weak charge-density wave. For the sums over the Fermi surface, the phonons and their coupling were interpolated onto a much denser mesh.", "With an eighth of the points on the mesh for the Fermi surface, λ comes out within 1%. The full mesh's density of states is within 3% of the converged one. The phonons' own mesh wasn't refined. At q = (0, 0, 0.5) and q = (0.5, 0, 0.5) in the reciprocal axes of the cell that is given, where a distortion would double the primitive cell, the phonons are merely interpolated, so an instability there could be missed.", "A transition temperature of zero means that none was found down to 0.1 K."], "caution": "The crystal's structure or ground state is in some doubt; see the notes after the results.", "values": {"electron_phonon_coupling_lambda": 0.21, "lambda_by_the_element_that_moves": {"Y": 0.06, "Pd": 0.08, "Sn": 0.07}, "three_lowest_branches_share_of_lambda_percent": 30, "most_strongly_coupled_share_of_the_zone_that_gives_half_of_lambda_percent": 39, "superconducting_temperature_K": 0.0, "superconducting_temperature_at_other_mu_star_K": {"0.10": 0, "0.16": 0}, "superconducting_temperature_anisotropic_K": 0.0, "sommerfeld_coefficient_with_phonon_enhancement_mJ_per_K2_per_mol_of_formula_units": 2.9, "states_of_both_spins_at_fermi_level_per_eV_per_atom": 0.34, "plasma_energy_eV": 3.0, "root_mean_square_fermi_speed_1e6_m_per_s": 0.47, "coupling_weighted_logarithmic_mean_phonon_energy_meV": 12, "coupling_weighted_root_mean_square_phonon_energy_meV": 14, "lambda_times_mean_square_phonon_energy_meV2": 39, "phonon_energy_below_which_half_of_lambda_lies_meV": 12, "highest_phonon_energy_meV": 24}, "structure": {"cell": {"a": 7.493, "c": 4.02}, "sites": [["Y", "3f", 0.4072, 0, 0], ["Pd", "1a", 0, 0, 0], ["Pd", "2d", "1/3", "2/3", 0.5], ["Sn", "3g", 0.7427, 0, 0.5]], "relaxed_in": "r²SCAN", "starting_structure": "a calculated one from the Materials Cloud three-dimensional crystals database, as copied in the data set Massive Atomic Diversity"}, "ground_state": {"method": "r²SCAN", "program": "dft", "energy_above_hull_meV_per_atom": 5, "magnetic_order": "none"}, "notes_on_the_results": {"notes": ["The remaining notes are on the crystal's structure and ground state.", "The crystal lies 5 meV per atom above another structure of this formula, one from the Materials Project in space group Pnma."]}, "run_times": {"this_property": ["r²SCAN single point, 2 runs (9 atoms): 9 s (54 k-points) and 24 s (588 k-points) on 4 vCPUs (Intel Xeon).", "r²SCAN relaxation (9 atoms, 225 k-points, 4 steps): 20 s on 4 vCPUs (Intel Xeon).", "r²SCAN DFPT electron–phonon coupling with its ground state, Boltzmann resistivity and Eliashberg equations (9 atoms, 324 k-points, 12-point q-mesh, 6,144-point fine k- and q-mesh): 9.7 min on 60 vCPUs (Intel Xeon).", "Together these used 9.7 vCPU-hours."]}}